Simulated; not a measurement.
{"formula": "CsPO2N2H4", "space_group": "P4_32_12", "property": "Pockels effect", "method": {"name": "r²SCAN perturbation theory for χ⁽²⁾, the Raman tensors, the Born charges and the vibrations at Γ, in a clamped cell at 0 K and at low optical frequency", "program": "The DFT code, with our own scripts for combining those by Veithen, Gonze and Ghosez's formula", "known_error": "In our tests on ten bulk crystals with gaps over 1.5 eV in r²SCAN, a main entry was typically 16% from the measured one and 0.6 to 1.3 times it, but three or four times off against films of AlN and GaN, and other entries were rougher."}, "notes": ["r is in Voigt's notation, with x, y and z along a, b and c. Symmetry gives the entries that aren't listed, and all change sign in the inverted crystal.", "Each largest value is over all polarisations of the light and directions of the field. The field's sense, which isn't given, is the one that makes r positive, and its parts' signs follow that.", "A field E changes the refractive index n by −n³rE/2.", "The groups that contain hydrogen are held in one orientation here. In a real crystal such groups often turn or are disordered, which can average their share of the effect away.", "The remaining notes are on the crystal's structure and ground state.", "The gap in r²SCAN is typically 20 to 30% too narrow, by our tests."], "structure": {"cell": {"a": 5.603, "c": 15.452}, "sites": [["Cs", "4a", 0.1421, 0.1421, 0], ["P", "4a", 0.6015, 0.6015, 0], ["O", "8b", 0.1354, 0.1458, 0.7931], ["N", "8b", 0.1344, 0.691, 0.1717], ["H", "8b", 0.0173, 0.3726, 0.441], ["H", "8b", 0.2139, 0.2177, 0.6136]], "relaxed_in": "r²SCAN", "starting_structure": "a calculated one from the Materials Project"}, "values": {"largest_r_pm_per_V": 0.06, "largest_n3r_pm_per_V": 0.26, "largest_n3r_over_the_permittivity_along_the_field_pm_per_V": 0.05, "of_the_largest_r": {"light_polarised": "at θ = 45° from z, at any φ", "field": "at θ = 90° from z and at the light's φ plus 90°", "electrons_part_pm_per_V": 0.0, "ions_part_pm_per_V": 0.06, "clamped_permittivity_along_the_field": 4.94, "vibrations_that_give_most": [{"frequency_cm-1": 100, "part_pm_per_V": -0.14, "kinetic_energy": "34% on Cs, 24% on O, 21% on P and 19% on N"}, {"frequency_cm-1": 86, "part_pm_per_V": 0.14, "kinetic_energy": "36% on N, 28% on O and 22% on P"}, {"frequency_cm-1": 482, "part_pm_per_V": -0.1, "kinetic_energy": "47% on O, 25% on N and 19% on P"}]}, "r_pm_per_V": {"r41": 0.06}, "electrons_parts_pm_per_V": {"r41": 0.0}, "ions_parts_pm_per_V": {"r41": 0.06}, "refractive_indices_for_light_polarised": {"across c": 1.605, "along c": 1.595}}, "ground_state": {"method": "r²SCAN", "program": "dft", "energy_above_hull_meV_per_atom": 0, "magnetic_order": "none"}, "notes_on_the_results": {"notes": ["The electrons' response keeps r²SCAN's own gap, which is about 5.4 eV on its k-mesh, though a mesh can miss the band edges. The cell is clamped, as above its acoustic resonances, so the part that a piezoelectric strain adds is left out.", "An assumed error of 0.06 eV/Å² in the force constants could change the largest r by about 0.07 pm/V.", "The product n³r is largest for about the same light and field as r.", "The ratio of n³r to the clamped permittivity along the field is largest for about the same light and field as r."]}, "run_times": {"this_property": ["r²SCAN DFPT Raman tensors and χ⁽²⁾ with their ground state (40 atoms, 9 k-points, 32-point k-mesh for the density and further k-points of its own for the field's response): 7 s on one H100 GPU.", "r²SCAN DFPT Γ-point phonons, permittivity and Born charges with their ground state (40 atoms, 16 k-points, further k-points of its own for the field's response): 2.2 min on 4 vCPUs (Intel Xeon 6975P-C).", "Together these used 8.8 vCPU-minutes and 7 s of an H100."]}}